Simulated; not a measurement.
{"film": "Ir", "face": "Ir(111)", "precursor": "Ir(Me-amd)(CO)2", "co_reactants": ["N2H4"], "abbreviations": {"HMe-amd": "N,N'-dimethylacetamidine, C4H10N2", "Me-amd": "N,N'-dimethylacetamidinate, C4H9N2"}, "about": "A calculated cycle of thermal atomic layer deposition (ALD), in growth on one face of the film itself, so it says nothing of nucleation on another material. Its values are calculated, and use a measurement only where they say so. The precursor and the process may never have been tried, and volatility wasn't calculated. * marks an adsorbed species, (g) a gas and (s) a solid. Formulas show which atoms are joined, and no multiple bonds.", "caveat": "In rev-vdW-DF2's tests of this slab with Cl, CO and an adatom, a finer k-mesh than the energies' moved an energy of adsorption by up to 0.02 eV (1.0%), a wider cell (where the site was the same) by 0.05 eV (2.3%), and more held layers by 0.06 eV (2.9%), where the percentages are of those energies' mean size.", "series": ["Thermal ALD on Ir(111) with N2H4, in which the metal's precursor changes", "Thermal ALD on Ir(111) from Ir(Me-amd)(CO)2, in which the co-reactant changes", "Thermal ALD from Ir(Me-amd)(CO)2 and N2H4, in which the film or its face changes"], "conditions": "Ir(Me-amd)(CO)2 at 10 Pa for 2 s, then N2H4 at 100 Pa for 10 s, each followed by 5 s in vacuum.", "method": {"slab": "The slab was cut from the crystal at rev-vdW-DF2's lattice (a = 3.859 Å), and is 11.1 Å thick, with its lowest 67% of atoms held.", "dft": "Plane-wave PAW DFT in our DFT code. Each adsorbed fragment and each step was calculated alone on a slab about 11 to 14 Å wide. Learned potentials proposed poses and paths, and rev-vdW-DF2 gave the structures and the adsorbates' harmonic vibrations. r²SCAN+rVV10, optB88-vdW and RPBE are single points on those. optB88-vdW is close kin to rev-vdW-DF2, so their agreement shows little. RPBE has no dispersion, and can leave a molecule unbound on those structures, which acts as a false barrier to its landing, so its kinetics means little for bulky precursors.", "network": "The steps were listed by rule: the loss of each ligand, the scissions of small fragments, chosen transfers of H and of ligands, and the ways to volatile products. A step outside that list may be faster. A metal complex or silane that any of our cycles doses is taken only in the pose in which it lands, even where a step makes it on the face. Some have a form that is lower by 0.2 to about 2 eV, so such a step can be far too slow. A larger ligand breaks down only by the one or two routes that a rough search with the learned potential PET-MAD found easiest, and takes H in one order. That choice matters: for one Ru precursor, adding other cycles' carbon fragments cut the growth 7 to 600 times, and the precursor's own deposition thousands of times.", "rates": "Harmonic transition-state theory, on the adsorbates' own modes less a saddle's lowest, with those under 50 cm⁻¹ raised to that, and ideal gases with their full entropy. There's no tunnelling, and equivalent paths count once. Diffusion and a molecule's landing in its adsorbed state are assumed to have no barrier. An atom joins or leaves a solid, with no barrier, as a bare adatom. On a flat face a lone one usually lies well above the solid, so the last ligand may leave more easily at a real step or island. A metal atom can also do so with one of the face's O, as at a kink, and in a further run with one halogen. Either can give etching, which may or may not be real. Where DFT's layers of a compound film's own elements, or of Al or Zn, gather into islands, atoms also pass straight between those and the solids, which can speed etching as well as growth, though a step's values are a lone adatom's. Other atoms first have to leave theirs.", "simulation": "Our own mean-field rate equations, with 15 sites a nm² and nothing fitted to measurements, ran from the clean face for up to 100 cycles. Residues can go on building up for thousands, so even a growth that isn't marked as still changing may later fall, or stop. By-products never return, one with a metal, Si or B but no C or H leaves no faster than its vapour pressure in that functional allows (where it isn't also a reactant, and the calculated solids and 100 Pa of O2 can make it up; RPBE's is often many powers of ten above the others', and can give false etching), and the face keeps its structure. In a cycle, residues stay on top and block the face, and a solid that their chemical potentials favour is only noted. The precursor was also run by itself, on the steps that all its cycles on this face share, and once more with its metal's carbides, nitrides, oxides and phosphides free to grow and one atomic layer of the film within reach. Any carbon of its own can also become graphite, with no barrier, in a third such run, and in no other. In those three its own O, and its N except on a nitride, are crowded as its other fragments are. No other solid has a surface of its own, so the model can miss the growth of an oxide that ends a real window. The cycles ended sooner only where they repeated exactly, or were very slow to integrate. Any others are marked as still changing if their deposit varied by over 5% plus 0.005 atoms a nm² in the last 30, unless they swing. A swing's mean can depend on the time steps. Bare foreign adatoms that are under 1e-20 a site name no solid, unless the face also holds islands of them, or bare carbon chains.", "crowding": "A fragment's binding weakens as in DFT's layers of it, or of one with the same two or more atoms other than H, and steeply beyond the densest, which a small cell can make too sharp for a large ligand. Any other, and NH3, is raised by the layer's spreading pressure times its van der Waals footprint, and if it's volatile by at most its binding. Any attraction in DFT's layers is left out, unless single atoms gather into islands. A gas with a calculated vapour pressure counts as volatile above 1e-4 Pa, a sharp switch that can itself start or stop the growth. Only this cycle's own layers lend their curves, so another cycle on this face may crowd the same fragment differently. A molecule that may lie on top of the layer takes almost no room, so one that evaporates slowly can pile up past a layer. A metal complex's saddle is raised as its reactants are, and any other by the mean of its two sides. There are no hydrogen bonds between unlike species, so NH3 and H2O are hindered too much. In 5678 of our rev-vdW-DF2 calculations of a fragment or a saddle in a layer of another, made after this rule was chosen, the mean rise was 0.52 eV, and 0.80 eV by this rule, whose mean error was 0.50 eV (77% of the rises' mean size). 40% of those layers were of O, CO, Cl or F, and 75% on pure metals. A full layer can jam, since a step's products need their whole size in it, which can give a false lack of growth. Growth can be very sensitive to those sizes: making one residue 7% smaller cut one cycle's a hundredfold, and giving fragments that differ only in H their own sizes, in place of one, moved some onsets by over 200 K, in several functionals alike. The model also assumes that H crowds only H, that bare metal atoms crowd only each other, that a co-reactant's own O, N, halogen, Si, B, Al or Zn species crowd only each other (but for O beside a halide or oxide precursor), and that all the rest crowd each other. In DFT's layers those groups do crowd each other. The assumption stands in for a real layer's defects and for reactions on top of it, so the groups' amounts can add up to more than a real face holds. One further run has a single group. Where a layer was calculated in two cells, and its lone fragment binds more strongly in the wider one than in the narrower, that gain is left out, as is any smaller repulsion."}, "checks_against_measurements": ["This model missed our pass mark against published processes (70% of each outcome right, and temperatures within 50 K, better than guessing their median and 75% in order). So did an earlier version, whose cases guided its changes. It ran at its own doses, on flat faces, and is fitted to no case, but wasn't built blind to any. Growth counted, self-limited or not, at any temperature that the paper tried, unless one foreign solid stayed favoured. The figures are rev-vdW-DF2's. Its new cases are too few for a pass. Of 6 processes that grew the metal, it grew it in 3, but all of those are just old cases with one more dose. In 6 that grew an oxide or a nitride, it grew no metal, but nothing else either. For 7 precursors, its temperatures of decomposition were a mean 219 K from the published ones (42% of the absolute temperature; +162 K with its sign), or 120 K (23%; +40 K) if their carbon can become graphite, against 85 K for guessing their median. Many of the published ones are only upper bounds, and one is disputed. On the old cases, which are no test of the changes, it grew the metal in 19 of the 24 that did (RPBE in 4, and rev-vdW-DF2 in 2 if every adsorbate crowds every other), and wrongly in 3 of the 11 that didn't. It was off by 78 K (16%; +58 K) in 18 lowest reported temperatures of growth, against 47 K for guessing, and by 267 K (50%; +255 K) in 8 of decomposition, or 126 K (24%; +37 K) with graphite, against 86 K. Temperatures outside 50 to 650 °C count as those ends, and without graphite 9 of the 15 precursors didn't decompose below 650 °C. Most of the processes that grew the metal burn the ligands of Ru, Rh or Ir, and none confirms the model's growth from a chloride, or of a silicide or an aluminide.", "Against the tabulated enthalpies of 26 whole reactions of 12 precursors (halides, carbonyls and RuO₄), for each molecule of precursor, the mean absolute error was 1.57 eV (47% of the mean size) in rev-vdW-DF2, 1.59 (47%) in r²SCAN+rVV10, 1.94 (57%) in optB88-vdW and 1.76 (52%) in RPBE. Every one was too far uphill in every method, so the methods' spread doesn't show this error. VASP repeated three of them in all but RPBE, and was a further 0.05 to 0.36 eV uphill (2% to 13% of the error). In rev-vdW-DF2, 93 differences between them of over 0.3 eV (5.1 on average) were 15% off, and 95% had the right sign. So rev-vdW-DF2 missed our pass mark (0.5 eV and 15%). For 3 that burn two precursors' ligands, the mean absolute error was 5.53 eV (8.9% of the mean size) in rev-vdW-DF2, 4.46 (7.1%) in r²SCAN+rVV10, 5.67 (9.1%) in optB88-vdW and 4.88 (7.8%) in RPBE. So rev-vdW-DF2 missed our pass mark (the same).", "Against 15 barriers of small molecules on Ru, Rh, Ir and NiAl, derived from measurements (three are those of functionals that match molecular beams, one of them RPBE), the mean absolute error was 0.41 eV (46% of the mean size) in rev-vdW-DF2, 0.50 (55%) in r²SCAN+rVV10, 0.35 (39%) in optB88-vdW and 0.16 (18%) in RPBE. On average rev-vdW-DF2 put the 7 from the gas 0.56 eV (77%) too low, the 5 splittings on the surface 0.29 eV (31%) too low and the 3 recombinations 0.28 eV (22%) too high. In rev-vdW-DF2, 29 differences between them of over 0.2 eV (0.87 on average) were 58% off, and 86% had the right sign. So rev-vdW-DF2 missed our pass mark (0.2 eV and 25%, with differences under 50% off and 85% right in sign). RPBE met it. Trends between faces are barely tested. No measured case had a halogen, a precursor or a large ligand, or was on Mo or a silicide.", "Against 9 binding energies of H, O and small molecules on Ru, Rh and Ir, derived from measurements, the mean absolute error was 0.33 eV (29% of the mean size) in rev-vdW-DF2, 0.49 (43%) in r²SCAN+rVV10, 0.33 (29%) in optB88-vdW and 0.29 (25%) in RPBE. In rev-vdW-DF2, all of them were too strong. RPBE's error is mostly that of NH₃ and two alkanes, which it binds too weakly or not at all. In rev-vdW-DF2, 7 differences between them of over 0.2 eV (0.61 on average) were 25% off, and 100% had the right sign. So rev-vdW-DF2 missed our pass mark (0.2 eV and 25%, with differences under 50% off and 85% right in sign). Trends between faces are barely tested. No measured case had a halogen, a precursor or a large ligand, or was on Mo or a compound."], "this_network": {"fragments": 87, "steps": {"with a saddle": 143, "with an estimated top": 1}, "layers": 17}, "how_steps_are_given": "Each functional's list is the reaction energy and the barrier (electronic, in eV), and log10 of the rate constant per second at 200, 300 and 400 °C. All are for the bare face, and count from reactants that lie apart, so crowding changes them. A rate is the constant times each reactant's coverage, and a landing's is for one site at its dose's pressure. The bonds and the prefactor are rev-vdW-DF2's, and the prefactor goes with the electronic barrier at 300 °C. The lists of fastest steps rank only scissions, chosen transfers and desorption, and not additions or most other reverse steps, which may be faster.", "cycle": {"simulation": "rev-vdW-DF2's at 275 °C", "outcome": "growth; the deposit rises steeply with a longer dose of Ir(Me-amd)(CO)2, to several layers", "its last cycle's balance for each Ir atom, to two figures, without traces but with side reactions, which an endless supply of gas can make huge": "Ir(Me-amd)(CO)2(g) + 3000 N2H4(g) → Ir(s) + 0.51 CH3NC(CH3)NCH2(g) + 0.49 CH3CN(g) + 140 NHNH(g) + 0.98 HCN(g) + 2 CO(g) + 5600 H2(g) + 2800 N2(g) + 220 NH3(g)", "doubt": "For its gases to leave at 275 °C, the model's crowding has to weaken their binding: CH3NC(CH3)NCH2's by at least 1.0 eV. On a real face they may stay, or react in another way.", "route": "One closed route along that cycle's net flows, for one unit of Ir. Others run beside it, so its net reaction needn't be the balance. On balance this route takes up no N2H4.", "net": {"reaction": "Ir(Me-amd)(CO)2(g) → Ir(s) + CH3NC(CH3)NCH2(g) + 2 CO(g) + 1/2 H2(g)", "electronic energy, and free energy at 200, 300 and 400 °C with each gas at 1 bar, in eV": {"rev-vdW-DF2": [2.55, 0.64, 0.3, -0.04], "r²SCAN+rVV10": [2.72, 0.8, 0.46, 0.12], "optB88-vdW": [2.55, 0.63, 0.29, -0.05], "RPBE": [2.53, 0.61, 0.27, -0.07]}, "agreement": "The functionals agree on the sign at 300 °C, where they differ by up to 0.19 eV, or 58% of its mean size.", "by_other_methods": {"about": "Enthalpy at 298 K, partly from measurement. The gases and the solid's free atoms are in each method, in Gaussians, with rev-vdW-DF2's vibrations. The atoms condense by their elements' measured enthalpies of sublimation (CRC Handbook, 2000), and a compound forms from its elements in rev-vdW-DF2. It has no spin–orbit coupling, whose lowering of a heavy atom would put deposition further downhill. No rate or simulation uses it. Against the tabulated enthalpies of 12 reductions of gaseous halides and oxides by H₂, the mean absolute error was 0.46 eV (20% of the mean size) in ωB97M-V, 0.55 (23%) in ωB97M(2) and 0.35 (15%) in CCSD(T). So ωB97M-V missed our pass mark (0.5 eV and 15%). On the 26 reactions by which the slabs' methods were checked, the mean absolute error was 0.72 eV (21% of the mean size) in ωB97M-V, 0.85 (25%) in ωB97M(2) and 0.32 (9.4%) in CCSD(T). On the 3 that burn ligands, the mean absolute error was 1.68 eV (2.7% of the mean size) in ωB97M-V, 1.68 (2.7%) in ωB97M(2) and 0.32 (2.1%) in CCSD(T) (on the 1 that gave a value). No scored case had Rh or Ir.", "enthalpy_at_25_°C_eV": {"CCSD(T)": 2.01, "ωB97M-V": 1.7, "ωB97M(2)": 2.52}}}, "doses": [{"dose": "Ir(Me-amd)(CO)2", "sum": "Ir(Me-amd)(CO)2(g) → Ir(s) + CH3NC(CH3)NCH2(g) + 2 CO(g) + 1/2 H2(g)", "steps": [{"step": "Ir(Me-amd)(CO)2(g) → Ir(Me-amd)(CO)2*", "rev-vdW-DF2": [-3.39, 0.0, 3.6, 3.6, 3.6], "r²SCAN+rVV10": [-3.96, 0.0, 3.6, 3.6, 3.6], "optB88-vdW": [-3.36, 0.0, 3.6, 3.6, 3.6], "RPBE": [-1.46, 0.0, 3.6, 3.6, 3.6]}, {"step": "Ir(Me-amd)(CO)2* → Ir(CO)2* + Me-amd*", "note": "Its top is the highest of several saddles.", "rev-vdW-DF2": [-0.12, 0.31, 7.0, 7.6, 8.0], "r²SCAN+rVV10": [-0.17, 0.24, 7.7, 8.2, 8.5], "optB88-vdW": [-0.16, 0.33, 6.8, 7.4, 7.9], "RPBE": [-0.07, 0.81, 1.7, 3.2, 4.3], "bonds_at_the_saddle": "Ir–N 2.21 Å", "log10_prefactor": 10.3}, {"step": "Me-amd* → CH3NC(CH3)NCH2* + H*", "rev-vdW-DF2": [-0.35, 0.68, 7.0, 8.0, 8.8], "r²SCAN+rVV10": [-0.44, 0.63, 7.5, 8.5, 9.2], "optB88-vdW": [-0.25, 0.82, 5.5, 6.8, 7.7], "RPBE": [-0.11, 0.92, 4.4, 5.9, 7.0], "bonds_at_the_saddle": "C–H 1.41 Å", "log10_prefactor": 14.0}, {"step": "CH3NC(CH3)NCH2* → CH3NC(CH3)NCH2(g)", "rev-vdW-DF2": [3.32, 3.32, -14.9, -9.0, -4.8], "r²SCAN+rVV10": [3.77, 3.77, -19.8, -13.0, -8.2], "optB88-vdW": [3.23, 3.23, -13.9, -8.1, -4.1], "RPBE": [1.62, 1.62, 3.2, 6.0, 8.0], "log10_prefactor": 20.2}, {"step": "Ir(CO)2* → Ir(CO)* + CO*", "rev-vdW-DF2": [-0.04, 0.29, 9.3, 9.8, 10.2], "r²SCAN+rVV10": [-0.11, 0.22, 10.0, 10.4, 10.7], "optB88-vdW": [-0.03, 0.3, 9.2, 9.7, 10.1], "RPBE": [0.04, 0.43, 7.8, 8.6, 9.2], "bonds_at_the_saddle": "Ir–C 2.98 Å", "log10_prefactor": 12.4}, {"step": "Ir(CO)* → Ir* + CO*", "rev-vdW-DF2": [0.11, 0.48, 7.4, 8.2, 8.8], "r²SCAN+rVV10": [0.08, 0.45, 7.6, 8.4, 9.0], "optB88-vdW": [0.12, 0.52, 6.9, 7.9, 8.5], "RPBE": [0.26, 0.73, 4.7, 6.0, 7.0], "bonds_at_the_saddle": "Ir–C 2.27 Å", "log10_prefactor": 12.4}, {"step": "CO* → CO(g)", "times": "2", "rev-vdW-DF2": [2.18, 2.18, -6.5, -2.7, 0.0], "r²SCAN+rVV10": [2.43, 2.43, -9.2, -4.8, -1.8], "optB88-vdW": [2.13, 2.13, -6.0, -2.3, 0.4], "RPBE": [1.8, 1.8, -2.5, 0.7, 2.9], "log10_prefactor": 16.5}, {"step": "2 H* → H2*", "times": "1/2", "rev-vdW-DF2": [0.96, 1.01, 4.0, 6.0, 7.3], "r²SCAN+rVV10": [1.18, 1.19, 2.2, 4.4, 6.0], "optB88-vdW": [0.88, 0.95, 4.7, 6.5, 7.8], "RPBE": [0.77, 0.93, 4.9, 6.7, 7.9], "bonds_at_the_saddle": "H–H 0.76 Å", "log10_prefactor": 14.9}, {"step": "H2* → H2(g)", "times": "1/2", "rev-vdW-DF2": [0.05, 0.05, 11.1, 11.0, 11.0], "r²SCAN+rVV10": [0.06, 0.06, 11.0, 10.9, 10.9], "optB88-vdW": [0.06, 0.06, 11.0, 10.9, 10.9], "RPBE": [-0.02, 0.0, 11.8, 11.6, 11.5], "log10_prefactor": 11.4}, {"step": "Ir* → Ir(s)", "reaction_energy_eV": {"rev-vdW-DF2": -1.83, "r²SCAN+rVV10": -1.93, "optB88-vdW": -1.73, "RPBE": -1.72}}]}]}, "competing_reactions": {"fastest_steps_of_each_reactant_and_ligand": {"Ir(Me-amd)(CO)2*": [{"step": "Ir(Me-amd)(CO)2* → Ir(Me-amd)(CO)* + CO*", "rev-vdW-DF2": [-0.36, 0.07, 8.9, 9.0, 9.0], "r²SCAN+rVV10": [-0.52, 0.0, 10.0, 9.9, 9.8], "optB88-vdW": [-0.37, 0.14, 8.1, 8.3, 8.4], "RPBE": [0.11, 0.82, 0.9, 2.3, 3.4], "bonds_at_the_saddle": "Ir–C 2.39 Å", "log10_prefactor": 9.5}, {"step": "Ir(Me-amd)(CO)2* → Ir(CO)2* + Me-amd*", "values": "as above"}, {"step": "Ir(Me-amd)(CO)2* → Ir(CH3NC(CH3)NCH2)(CO)2* + H*", "rev-vdW-DF2": [-0.35, 0.47, 6.1, 6.7, 7.1], "r²SCAN+rVV10": [-0.49, 0.4, 6.9, 7.3, 7.6], "optB88-vdW": [-0.21, 0.52, 5.6, 6.3, 6.8], "RPBE": [0.4, 1.27, -2.5, -0.4, 1.1], "bonds_at_the_saddle": "C–H 1.64 Å", "log10_prefactor": 10.8}, {"step": "Ir(Me-amd)(CO)2* → Ir(Me-amd)(CO)2(g)", "rev-vdW-DF2": [3.39, 3.39, -16.7, -10.5, -6.2], "r²SCAN+rVV10": [3.96, 3.96, -22.7, -15.5, -10.4], "optB88-vdW": [3.36, 3.36, -16.3, -10.2, -6.0], "RPBE": [1.46, 1.46, 3.9, 6.5, 8.3], "log10_prefactor": 19.3}], "N2H4*": [{"step": "N2H4* → 2 NH2*", "rev-vdW-DF2": [-1.17, 0.23, 11.1, 11.4, 11.6], "r²SCAN+rVV10": [-1.27, 0.32, 10.1, 10.6, 10.9], "optB88-vdW": [-1.18, 0.18, 11.5, 11.8, 12.0], "RPBE": [-1.12, 0.2, 11.4, 11.6, 11.8], "bonds_at_the_saddle": "N–N 1.89 Å", "log10_prefactor": 13.4}, {"step": "N2H4* → NH2NH* + H*", "rev-vdW-DF2": [-0.33, 0.69, 7.1, 8.1, 8.8], "r²SCAN+rVV10": [-0.4, 0.74, 6.6, 7.7, 8.4], "optB88-vdW": [-0.3, 0.71, 6.9, 7.9, 8.6], "RPBE": [-0.24, 0.72, 6.8, 7.8, 8.5], "bonds_at_the_saddle": "N–H 1.47 Å", "log10_prefactor": 14.1}, {"step": "Me-amd* + N2H4* → HMe-amd* + NH2NH*", "rev-vdW-DF2": [-0.19, 0.66, 6.2, 7.2, 7.9], "r²SCAN+rVV10": [-0.24, 0.7, 5.8, 6.8, 7.6], "optB88-vdW": [-0.09, 0.66, 6.2, 7.2, 7.9], "RPBE": [0.21, 0.82, 4.5, 5.8, 6.7], "bonds_at_the_saddle": "N–H 1.32 Å, N–H 1.29 Å", "log10_prefactor": 13.0}, {"step": "N2H4* → N2H4(g)", "rev-vdW-DF2": [1.73, 1.73, -0.2, 2.8, 4.9], "r²SCAN+rVV10": [1.99, 1.99, -3.1, 0.4, 2.9], "optB88-vdW": [1.65, 1.65, 0.6, 3.5, 5.4], "RPBE": [0.74, 0.74, 10.3, 11.4, 12.2], "log10_prefactor": 18.0}], "Me-amd*": [{"step": "Me-amd* → CH3NC(CH3)NCH2* + H*", "values": "as above"}, {"step": "Me-amd* + N2H4* → HMe-amd* + NH2NH*", "values": "as above"}], "CO*": [{"step": "CO* → CO(g)", "values": "as above"}, {"step": "CO* → C* + O*", "rev-vdW-DF2": [1.25, 3.12, -20.5, -14.8, -10.8], "r²SCAN+rVV10": [1.18, 3.24, -21.8, -15.9, -11.8], "optB88-vdW": [1.36, 3.23, -21.7, -15.8, -11.7], "RPBE": [1.66, 3.49, -24.5, -18.1, -13.6], "bonds_at_the_saddle": "C–O 1.82 Å", "log10_prefactor": 12.6}]}, "the_precursor_alone": {"about": "One dose and purge of the precursor on the clean face at 400 °C, in rev-vdW-DF2's simulation.", "gases_given_off_less_taken_up_per_nm2": {"CO(g)": 350, "Ir(Me-amd)(CO)2(g)": -180, "H2(g)": 150, "CH3NC(CH3)NCH2(g)": 140, "HCN(g)": 39, "CH3CN(g)": 38, "C2H2(g)": 16}, "left_on_each_nm2": {"C*": 3.0, "CH*": 1.3, "C2*": 1.0, "CHC*": 0.31}, "one_of_its_routes": "Ir(Me-amd)(CO)2(g) → Ir(s) + CH3NC(CH3)NCH2(g) + 2 CO(g) + 1/2 H2(g)", "steps": [{"step": "Ir(Me-amd)(CO)2(g) → Ir(Me-amd)(CO)2*", "values": "as above"}, {"step": "Ir(Me-amd)(CO)2* → Ir(Me-amd)(CO)* + CO*", "values": "as above"}, {"step": "Ir(Me-amd)(CO)* → Ir(Me-amd)* + CO*", "rev-vdW-DF2": [0.04, 0.57, 8.9, 9.9, 10.7], "r²SCAN+rVV10": [0.1, 0.67, 7.8, 9.1, 10.0], "optB88-vdW": [0.02, 0.54, 9.3, 10.3, 11.0], "RPBE": [-0.7, 0.0, 13.0, 13.1, 13.1], "bonds_at_the_saddle": "Ir–C 2.47 Å", "log10_prefactor": 15.0}, {"step": "Ir(Me-amd)* → Ir* + Me-amd*", "rev-vdW-DF2": [0.26, 0.58, 4.8, 5.9, 6.6], "r²SCAN+rVV10": [0.22, 0.55, 5.0, 6.0, 6.8], "optB88-vdW": [0.27, 0.55, 5.0, 6.0, 6.8], "RPBE": [0.82, 1.25, -2.4, -0.1, 1.6], "bonds_at_the_saddle": "Ir–N 2.60 Å", "log10_prefactor": 10.9}, {"step": "Me-amd* → CH3NC(CH3)NCH2* + H*", "values": "as above"}, {"step": "CH3NC(CH3)NCH2* → CH3NC(CH3)NCH2(g)", "values": "as above"}, {"step": "CO* → CO(g)", "times": "2", "values": "as above"}, {"step": "2 H* → H2*", "times": "1/2", "values": "as above"}, {"step": "H2* → H2(g)", "times": "1/2", "values": "as above"}, {"step": "Ir* → Ir(s)", "values": "as above"}]}, "by_thermodynamics": {"about": "Each reactant's most favourable overall reaction by itself or with the film, whatever its rate, among the calculated solids and this network's gases, by rev-vdW-DF2's free energy at 300 °C.", "Ir(Me-amd)(CO)2": {"reaction": "Ir(Me-amd)(CO)2(g) → Ir(s) + 11/4 C(s) + CO2(g) + N2(g) + 9/4 CH4(g)", "electronic energy, and free energy at 200, 300 and 400 °C with each gas at 1 bar, in eV": {"rev-vdW-DF2": [-2.71, -4.66, -5.02, -5.37], "r²SCAN+rVV10": [-2.84, -4.79, -5.15, -5.5], "optB88-vdW": [-2.67, -4.62, -4.98, -5.33], "RPBE": [-2.54, -4.49, -4.85, -5.2]}, "agreement": "The functionals agree on the sign at 300 °C, where they differ by up to 0.30 eV, or 6% of its mean size."}, "N2H4": {"reaction": "N2H4(g) → 2 H2(g) + N2(g)", "electronic energy, and free energy at 200, 300 and 400 °C with each gas at 1 bar, in eV": {"rev-vdW-DF2": [-0.21, -1.88, -2.13, -2.38], "r²SCAN+rVV10": [-0.06, -1.73, -1.98, -2.23], "optB88-vdW": [-0.34, -2.0, -2.25, -2.51], "RPBE": [-0.4, -2.07, -2.32, -2.57]}, "agreement": "The functionals agree on the sign at 300 °C, where they differ by up to 0.34 eV, or 16% of its mean size."}}, "decomposition_in_the_gas": {"method": "Single points in Gaussian bases in our DFT code, on PBE0-D3(BJ) structures, for the single steps that a search with the learned potential OrbMol-v2 found likeliest. Saddles have transition-state theory's rates, and bonds that break without one a ceiling, from rejoining at every collision. The rates are for 10 Pa of the vapour in 100 Pa of N2, and are forward ones alone, so less is lost where the products rejoin. Surfaces, chains and routes of several steps aren't counted, and can be far faster. Against 5 measured rates of silanes' and aluminium alkyls' eliminations at high pressure, the rates were off by a mean factor of 18.1 in ωB97M-V, 19.8 in PBE0-D3(BJ) and 86.0 in r²SCAN-D4. As free-energy barriers, in ωB97M-V, 8 differences between them of over 0.2 eV (0.68 on average) were 29% off, and 100% had the right sign. So ωB97M-V missed our pass mark (tenfold, with differences under 50% off and 85% right in sign). No transition metal's rate was checked, nor the slowing at low pressure. These rates aren't in the simulation.", "Ir(Me-amd)(CO)2": {"fastest_at_400_°C": "Ir(Me-amd)(CO)2 → Ir(Me-amd)(CO) + CO", "log10 of a ceiling on the calculated channels' forward rate per second at 200, 300 and 400 °C": {"ωB97M-V": [-10.6, -5.5, -1.9], "PBE0-D3(BJ)": [-13.8, -8.2, -4.2], "r²SCAN-D4": [-14.9, -9.1, -5.0], "ωB97M(2)": [-12.5, -7.1, -3.3], "CCSD(T)": [-11.4, -6.2, -2.5]}}, "N2H4": {"fastest_at_400_°C": "N2H4 → 2 NH2", "doubts": ["The total lacks N2H4 → NHNH + H2, which has no rate but may be faster."], "log10 of a ceiling on the calculated channels' forward rate per second at 200, 300 and 400 °C": {"ωB97M-V": [-16.7, -11.6, -8.0], "PBE0-D3(BJ)": [-16.1, -11.1, -7.6], "r²SCAN-D4": [-13.5, -9.0, -5.9], "ωB97M(2)": [-16.8, -11.7, -8.1], "CCSD(T)": [-15.6, -10.7, -7.3]}}}}, "simulated_growth": {"about": "Simulated every 25 °C. Growth is the metal's atoms a nm² in the last cycle, and counts from 0.15. It's unlimited, as in chemical vapour deposition, if it's over 30 or if a dose of the precursor by itself still deposits over a quarter as much after 200 to 1,900 s of it, on the shared steps, which lack any traps or routes that this cycle's add. That deposit may then still be changing, by tenfold or more. What one reactant deposits otherwise is named at about that share, and etching is a net loss of the metal. Such rates assume an endless supply of gas. Self-limited growth needn't be saturated, since the cycle may clear the residues that stop a reactant by itself. A window is where growth is self-limited, the metal's share of the deposit is within 9 at.% of the film's, the precursor doesn't go on depositing with its residues, and no foreign solid is named. One is named only if it's favoured at the end of every dose (in unlimited growth, of the precursor's), among the elements and the incomplete set of compounds, nearly all binary, that were calculated. The face also has to hold over one atom a nm² of each of its foreign elements, even if only in whole ligands, so a solid may be favoured within a window too. Of several, the one that gains most for each of its atoms is named, though another may be more stable. Wherever growth passed those tests as self-limited, up to five cycles were also run with the precursor's dose 100 times as long, and likewise with that of any co-reactant with Al or Zn. The precursor's part of a deposit is its metal, and that co-reactant's is all the rest. Unless that part was then under 4.5 atoms a nm², or under 7.5 times the usual growth, whole runs followed with the dose 10 and 100 times as long, and one that swings gives its mean. A rise from one length to the next is steep if each usual dose's length adds over 0.15 atoms a nm², and over a quarter of the usual growth. Growth doesn't count as self-limited where that part passes 45 atoms a nm² (80 for the precursor on a metal, with a co-reactant of Si or B, or with one of Al or Zn where the precursor alone deposits under 0.15) with or after a steep rise, even if it then levels off. Where the hundredfold dose gave under 45, but over 13.5 and over 22.5 times the usual growth, a dose 1,000 times as long was run too, which counts only if its own rise is steep. All those runs start from the clean face, which a longer dose can poison sooner, so a rise can be missed. The amounts are given up to 400 °C, and not for the further runs. All four functionals put every checked deposition from a halide, a carbonyl or RuO4 too far uphill, by about half of its enthalpy's mean size, so a lack of growth, or etching, may be false even where they agree.", "doubt": "The precursor's carbon has no sink in the model's main runs, so any that stays shuts the face, and limits the growth by assumption. A lack of deposition by the precursor alone, or a window's upper end, is therefore no sign that it's stable. In the other limit, if its carbon can also become graphite with no barrier, which may be too easy, the precursor alone first goes on depositing at 175 °C in rev-vdW-DF2. Only bare C atoms and chains become graphite, so any other fragments can jam the face, and delay that by over 100 K. Growth counts as self-limited at 200 and 300 °C in rev-vdW-DF2; 225 to 325 °C in r²SCAN+rVV10; 275 °C in RPBE, though it's unlimited at a lower temperature. Only thresholds tell the two apart, so it may still rise in step with the dose. Near or below the simulated amounts of NH*, DFT's layers rebuild the face or react, so their saturation is unsure, and a real face may go on reacting. Whether rev-vdW-DF2 has a window rests on which adsorbates are assumed to crowd each other.", "rev-vdW-DF2": {"outcomes": {"50 to 150 °C": "no growth of Ir, with solid C favoured", "175 °C": "unlimited growth, with solid C favoured", "200 °C": "self-limited growth, with solid C favoured", "225 to 275 °C": "growth; the deposit rises steeply with a longer dose of Ir(Me-amd)(CO)2, to several layers", "300 °C": "self-limited growth", "325 to 650 °C": "unlimited growth, with solid C favoured"}, "°C": [100, 150, 200, 250, 300, 350, 400], "Ir in a cycle": [0.017, 0.085, 0.88, 6.0, 23, 46, 180], "Ir from the precursor alone, with no sink for its carbon": [0.025, 0.022, 0.056, 0.21, 2.4, 26, 170], "Ir from the precursor alone, if its residues can form solids, and its carbon graphite, with no barrier": [0.025, 0.026, 0.55, 5.0, 35, 300, 1600], "atoms a nm² in a cycle with longer doses of Ir(Me-amd)(CO)2": {"200 °C": {"times as long": [1, 10, 100, 1000], "Ir": [0.88, 3.8, 28, 150]}, "225 °C": {"times as long": [1, 10, 100], "Ir": [2.9, 12, 58]}, "250 °C": {"times as long": [1, 10, 100], "Ir": [6.0, 25, 66]}, "275 °C": {"times as long": [1, 10, 100], "Ir": [12, 41, 99]}, "300 °C": {"times as long": [1, 10, 100], "Ir": [23, 51, 240]}}, "C left in broken ligands by its first dose": [7.5, 12, 14, 8.9, 11, 11, 7.0], "at_150_°C_where_the_cycles_give_no_growth": {"left_on_each_nm2": {"N*": 7.5, "CHNC(CH3)NC*": 3.4, "NH*": 0.3, "CNH2*": 0.27}, "most_limiting_step": "Ir(Me-amd)(CO)2* → Ir(CH3NC(CH3)NCH2)(CO)2* + H*, in the dose and purge of Ir(Me-amd)(CO)2. Its barrier on the bare face is 0.47 eV. Made ten times faster both ways, it raises the growth a few cycles later from 0.085 to 0.31, the most of 25 tried that pile up no residue. Over the last 20 of 200 more cycles the mean growth is 0.28 with that haste, and 0.092 without."}}, "r²SCAN+rVV10": {"outcomes": {"50 to 75 °C": "no growth of Ir", "100 to 175 °C": "no growth of Ir, with solid C favoured", "200 °C": "unlimited growth, with solid C favoured", "225 °C": "self-limited growth, with solid C favoured", "250 to 325 °C": "self-limited growth", "350 to 650 °C": "unlimited growth, with solid C favoured"}, "°C": [100, 150, 200, 250, 300, 350, 400], "Ir in a cycle": [0.0077, 0.019, 0.22, 3.4, 7.3, 15, 36], "Ir from the precursor alone, with no sink for its carbon": [0.0091, 0.0076, 0.072, 0.11, 0.45, 3.7, 28], "Ir from the precursor alone, if its residues can form solids, and its carbon graphite, with no barrier": [0.0091, 0.008, 0.12, 1.4, 6.5, 52, 450], "atoms a nm² in a cycle with longer doses of Ir(Me-amd)(CO)2": {"225 °C": {"times as long": [1, 10, 100], "Ir": [0.79, 2.4, 16]}, "250 °C": {"times as long": [1, 10, 100], "Ir": [3.4, 7.9, 33]}, "275 °C": {"times as long": [1, 10, 100], "Ir": [5.2, 14, 39]}, "300 °C": {"times as long": [1, 10, 100], "Ir": [7.3, 19, 56]}, "325 °C": {"times as long": [1, 10, 100], "Ir": [12, 24, 120]}}, "C left in broken ligands by its first dose": [8.1, 9.5, 15, 13, 7.8, 12, 8.5], "at_175_°C_where_the_cycles_give_no_growth": {"left_on_each_nm2": {"N*": 4.9, "CHNC(CH3)NC*": 3.7, "H*": 0.21, "NH*": 0.11}, "most_limiting_step": "Ir(Me-amd)(CO)2* → Ir(CH3NC(CH3)NCH2)(CO)2* + H*, in the dose and purge of Ir(Me-amd)(CO)2. Its barrier on the bare face is 0.40 eV. Made ten times faster both ways, it raises the growth a few cycles later from 0.071 to 0.22, the most of 32 tried that pile up no residue. Over the last 20 of 200 more cycles the mean growth is 0.2 with that haste, and 0.071 without."}}, "optB88-vdW": {"outcomes": {"50 to 150 °C": "no growth of Ir, with solid C favoured", "175 °C": "unlimited growth, with solid C favoured", "200 to 225 °C": "growth, with solid C favoured; the deposit rises steeply with a longer dose of Ir(Me-amd)(CO)2, to several layers", "250 to 275 °C": "growth; the deposit rises steeply with a longer dose of Ir(Me-amd)(CO)2, to several layers", "300 to 650 °C": "unlimited growth, with solid C favoured"}, "°C": [100, 150, 200, 250, 300, 350, 400], "Ir in a cycle": [0.049, 0.15, 1.4, 9.8, 62, 150, 410], "Ir from the precursor alone, with no sink for its carbon": [0.03, 0.064, 0.26, 1.4, 19, 120, 400], "Ir from the precursor alone, if its residues can form solids, and its carbon graphite, with no barrier": [0.03, 0.079, 0.9, 8.7, 76, 370, 1100], "atoms a nm² in a cycle with longer doses of Ir(Me-amd)(CO)2": {"200 °C": {"times as long": [1, 10, 100], "Ir": [1.4, 6.2, 48]}, "225 °C": {"times as long": [1, 10, 100], "Ir": [3.3, 21, 160]}, "250 °C": {"times as long": [1, 10, 100], "Ir": [9.8, 68, 340]}, "275 °C": {"times as long": [1, 10, 100], "Ir": [28, 160, 680]}}, "still_changing_in_the_last_cycle": "100 to 125 °C", "earlier_cycles_that_did_grow_where_the_last_doesn't,_if_ten_or_more": {"100 °C": 21, "125 °C": 20, "150 °C": 25}, "C left in broken ligands by its first dose": [7.2, 12, 13, 9.6, 10, 10, 5.7], "at_150_°C_where_the_cycles_give_no_growth": {"left_on_each_nm2": {"N*": 7.5, "CHNC(CH3)NC*": 3.3, "NH*": 0.28, "CNH2*": 0.22}, "most_limiting_step": "Ir(Me-amd)(CO)2* → Ir(CH3NC(CH3)NCH2)(CO)2* + H*, in the dose and purge of Ir(Me-amd)(CO)2. Its barrier on the bare face is 0.52 eV. Made ten times faster both ways, it raises the growth a few cycles later from 0.15 to 0.55, the most of 26 tried that pile up no residue. Over the last 20 of 200 more cycles the mean growth is 0.47 with that haste, and 0.15 without."}}, "RPBE": {"outcomes": {"50 °C": "no growth of Ir", "75 to 175 °C": "no growth of Ir, with solid C favoured", "200 to 225 °C": "unlimited growth, with solid C favoured", "250 °C": "growth; the deposit rises steeply with a longer dose of Ir(Me-amd)(CO)2, to several layers", "275 °C": "self-limited growth", "300 to 650 °C": "growth; the deposit rises steeply with a longer dose of Ir(Me-amd)(CO)2, to several layers"}, "°C": [100, 150, 200, 250, 300, 350, 400], "Ir in a cycle": [0.0081, 0.035, 0.3, 0.61, 2.1, 3.4, 5.0], "Ir from the precursor alone, with no sink for its carbon": [0, 0.019, 0.15, 0.12, 0.051, 0.049, 0.048], "Ir from the precursor alone, if its residues can form solids, and its carbon graphite, with no barrier": [0, 0.019, 0.22, 0.42, 1.0, 0.14, 0.14], "atoms a nm² in a cycle with longer doses of Ir(Me-amd)(CO)2": {"250 °C": {"times as long": [1, 10, 100, 1000], "Ir": [0.61, 3.4, 28, 200]}, "275 °C": {"times as long": [1, 10, 100, 1000], "Ir": [1.1, 5.9, 39, 200]}, "300 °C": {"times as long": [1, 10, 100], "Ir": [2.1, 8.5, 47]}, "325 °C": {"times as long": [1, 10, 100], "Ir": [3.0, 11, 51]}, "350 °C": {"times as long": [1, 10, 100], "Ir": [3.4, 13, 52]}, "375 °C": {"times as long": [1, 10, 100], "Ir": [3.8, 15, 51]}, "400 °C": {"times as long": [1, 10, 100], "Ir": [5.0, 18, 53]}}, "still_changing_in_the_last_cycle": "200 °C", "C left in broken ligands by its first dose": [0.17, 0.79, 1.4, 1.4, 1.7, 1.2, 0.97], "at_175_°C_where_the_cycles_give_no_growth": {"left_on_each_nm2": {"N*": 5.6, "CO*": 3.3, "CNH*": 0.39}, "most_limiting_step": "CO* → CO(g), in the dose and purge of Ir(Me-amd)(CO)2. Its barrier on the bare face is 1.80 eV. Made ten times faster both ways, it raises the growth a few cycles later from 0.13 to 0.43, the most of 12 tried that pile up no residue. Over the last 20 of 200 more cycles the mean growth is 0.27 with that haste, and 0.14 without."}}, "rev-vdW-DF2, if every adsorbate crowds every other": {"50 to 75 °C": "no growth of Ir", "100 to 175 °C": "no growth of Ir, with solid C favoured", "200 to 650 °C": "unlimited growth, with solid C favoured"}}, "one_simulated_cycle": {"about": "Cycle 5 of rev-vdW-DF2's simulation at 275 °C, on each nm². Only the largest amounts are given.", "doses": [{"dose": "Ir(Me-amd)(CO)2", "gases_given_off_less_taken_up": {"CO(g)": 23, "H2(g)": 16, "Ir(Me-amd)(CO)2(g)": -12, "HCN(g)": 7.6, "CH3NC(CH3)NCH2(g)": 6.0, "CH3CN(g)": 5.7, "N2(g)": 0.0091}, "left_after_its_purge": {"N*": 3.8, "C*": 2.5, "CN*": 0.99, "CH*": 0.82, "CNH*": 0.22}}, {"dose": "N2H4", "gases_given_off_less_taken_up": {"H2(g)": 65000, "N2H4(g)": -35000, "N2(g)": 32000, "NH3(g)": 2600, "NHNH(g)": 1700, "HCN(g)": 3.9, "CH3CN(g)": 0.024}, "left_after_its_purge": {"N*": 6.3, "CN*": 0.58, "CNH*": 0.093}}]}, "simulated_window_up_to_400_°C": {"rev-vdW-DF2": "300 °C", "r²SCAN+rVV10": "250 to 325 °C", "optB88-vdW": "none", "RPBE": "275 °C", "agreement": "The functionals disagree on whether there is one.", "rev-vdW-DF2, if every adsorbate crowds every other": "none", "what the precursor's own deposition leaves of each window if its carbon can also become graphite with no barrier": {"rev-vdW-DF2": "none", "r²SCAN+rVV10": "none", "RPBE": "none"}, "caveat": "Within rev-vdW-DF2's window, a long dose of the precursor by itself favours solid C. It might go on decomposing on that solid, which the model can't show, so a real window may end far lower.", "solids_within_a_cycle": "At 275 °C rev-vdW-DF2 favours solid C after Ir(Me-amd)(CO)2, by 0.91 eV an atom. The model keeps such atoms on top, for another dose to remove, so a real film may be less pure, or that solid.", "self-limited growth, without the window's other conditions": {"rev-vdW-DF2": "200 and 300 °C", "r²SCAN+rVV10": "225 to 325 °C", "optB88-vdW": "none", "RPBE": "275 °C"}}}